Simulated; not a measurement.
{"formula": "InS", "space_group": "Pnnm", "property": "point defect", "of": {"defect": "Br on S's site"}, "method": {"name": "r²SCAN supercell at one k-point, searched from several starting structures in PBEsol, corrected for its size, and set against HSE06's band edges", "program": "VASP 6.6.1, with our DFT code for the band edges and the permittivity, and pydefect 0.10.1 for the correction", "known_error": "Twenty donors' levels were 0.15 eV from measured ones on average, but the seven deeper than 0.1 eV were 0.4 off and the worst 1.4; formation energies were 0.5 eV off for Schottky and Frenkel pairs, nearly all in halides, and a like calculation of neutral oxygen vacancies was 0.8 eV off."}, "notes": ["Charges from +1 to −1 were calculated, in a supercell of 48 atoms whose images lie 10.2 Å apart. There, at one mean-value k-point, away from Γ, VASP relaxed nine defect structures with PBEsol, and then, with r²SCAN, the best at each charge that the defect held. A relaxation stops, often at its first step in the second functional, once it is predicted to gain under 4 meV more in the first or 8 meV in the second, and that gain is counted. One that runs out of steps may have up to 50 meV left. The size correction (after Kumagai and Oba) uses a static permittivity of 12.7 to 15.5 by axis.", "The remaining notes are on the crystal's structure and ground state.", "The gap in r²SCAN is typically 20 to 30% too narrow, by our tests."], "caution": "Some of these results are doubtful; see the notes after them.", "values": {"host_band_gap_eV": 2.2, "stable_charges": [1, -1], "further_charges_may_be_stable": true, "transition_levels": [{"charges": "+1/-1", "above_valence_band_eV": 2.14, "below_conduction_band_eV": 0.06}], "formation_energy_with_fermi_level_at_valence_band_top_eV": {"+1": -0.89, "-1": 3.4}, "formation_energy_with_fermi_level_in_mid_gap_eV": 0.21, "growth_for_these_energies": {"favours_the_defect": "most", "chemical_potentials_from_elements_at_0_K_eV": {"Br": -1.53, "S": -1.4}, "in_equilibrium_with": ["solid InBr from the Materials Project"]}}, "structure": {"cell": {"a": 4.703, "b": 10.658, "c": 3.964}, "sites": [["In", "4g", 0.124, 0.1194, 0], ["S", "4g", 0.0417, 0.6552, 0]], "relaxed_in": "r²SCAN", "starting_structure": "a measured one from the Crystallography Open Database"}, "ground_state": {"method": "r²SCAN", "program": "our DFT code", "energy_above_hull_meV_per_atom": 0, "magnetic_order": "none"}, "notes_on_the_results": {"notes": ["Aligned by the mean electrostatic potential, HSE06's valence-band top lies 0.28 eV below r²SCAN's, and its conduction-band bottom 0.13 eV above r²SCAN's, whose gap is 1.79 eV with the supercell's settings. Unless it is said below, a deep level stays put while those edges move, so its depth changes by that edge's shift.", "The level (+1/−1) takes more than one electron at once, but there the charge 0 lies 0.03 eV higher by a hydrogen-like estimate, so near that a negative U isn't shown.", "At a charge of +1, it has 3 In at 2.78 to 2.85 Å, where S had 3 In at 2.53 to 2.56 Å. At a charge of −1, it has 5 In at 2.72 to 3.15 Å, where S had 3 In at 2.53 to 2.56 Å, and lies 0.8 Å off the site.", "At a charge of −1 each of the search's usual starting structures that settled in PBEsol left the extra electrons in its conduction band, which lies too low, or just below it, in an orbital that reaches far from the defect. In the perfect supercell, the best of nine other k-points puts the lowest empty level 0.54 eV higher than the usual one does. So four distorted starting structures were relaxed again at that k-point, whose total energies can't be set against the usual one's. The lowest structure that kept those electrons localised was relaxed in r²SCAN at the usual k-point, and kept them there too. Their orbital's largest share, 15%, is on one In. In that structure two In have closed up from 3.96 to 2.95 Å apart, and have 14% and 15% of the orbital.", "Br₂ is taken as no richer than at 1000 K and 1 bar, and all else is at 0 K. With the Fermi level less than 0.89 eV above the valence-band top its energy is below zero, so it would form until it had pushed the Fermi level back.", "The level (+1/−1) lies so near the conduction-band bottom that the charge −1 may not be stable. Only the nearest neighbours are listed, so longer bonds may be left out.", "Another form of this crystal is 5 meV per atom lower, so this one may be unstable to a distortion that this supercell can't hold.", "The remaining notes are on the crystal's structure and ground state.", "Its volume ends 7% larger than in the measured structure from which it began, which is beyond the usual error."]}, "run_times": {"this_property": ["Our DFT code, r²SCAN single point (8 atoms, 48 k-points): 4 s on 4 vCPUs (AMD EPYC).", "Our DFT code, HSE06 single point with band energies (8 atoms, 64 k-points, bands at 6 k-points): 62 s on 16 vCPUs (AMD EPYC).", "Our DFT code, r²SCAN single point with band energies (8 atoms, 96 k-points, bands at 4 k-points): 6 s on 4 vCPUs (AMD EPYC).", "Our DFT code, r²SCAN DFPT Γ-point phonons, permittivity and Born charges with their ground state (8 atoms, 80 k-points, further k-points of its own for the field's response): 22 s on 16 vCPUs (AMD EPYC).", "pydefect, finite-size charge corrections, 10 runs: 2 to 4 s each on 4 vCPUs, summing to 26 s.", "Its runs, timed or not, include those on the perfect crystal, and any on an element, but not those behind its hull of competing phases."]}}